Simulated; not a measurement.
{"material": "amorphous SiO₂/largely crystalline HfO₂ with an oxide layer of 50% B and 50% Ca, at 10.9×10¹⁴ cations/cm²", "family": "thinner and thicker dipole layers between amorphous silica and largely crystalline hafnia", "design": {"dopant": "B", "codopant": "Ca", "share": 50, "cations": 12}, "added_cations_1e14_per_cm2": {"B": 5.44, "Ca": 5.44}, "method": "Learned potentials made this structure. NEP89 quenched the two films, and PET-MAD relaxed them, and then, with every mass set to 25 u, melted the middle of the stack at 5000 K, held it at 3200 K for 4.5 ps, cooled it to 1400 K in 9 ps and then to 100 K, and relaxed it. r²SCAN at 500 eV (PAW, Γ point, dipole correction) then relaxed it for up to 12 steps, towards 0.12 eV/Å. Atoms tagged 0 stayed where the potentials put them, and those tagged 2 moved as one body. The undoped stacks' and crystalline oxides' values were calculated beforehand in the DFT code, with the same PAW files. A threshold shift is the vacuum step of a blank, which is the same stack with a layer of HfO₂, less this stack's. The blank's layer has as many cations as this one. What HSE06 adds to the blank is taken from a blank with eight. No cell was tested for whether bonds still join the silica to the hafnia.", "check_against_measurements": "At this dose the method failed its check. With La, Al and Y, mean shifts from the blank were 0.37 V off, where predicting no shift gives 0.29, though the three came out in the measured order. From the stack with no layer, which wasn't the check's zero, they were 0.20 V off. The measured values were interpolated or scaled from other doses, and the other elements and quantities are unchecked at this one. No measured shift was compared for B. No measured shift was compared for Ca.", "limits": "There is no silicon channel, gate metal or fixed charge, and the layer was put at the interface by hand. The potentials have no explicit long-range electrostatics. PET-MAD's energies favour large dipoles more than r²SCAN's do, so it probably exaggerates differences between layers. The slab's free faces can set its gap. The melt's height is fixed by an assumed volume for each oxide, which the added thickness mostly repeats.", "note": "This is one small glass. Its step scatters from glass to glass by 0.6 to 1.2 V, depending on the layer, so only the mean of many is a prediction. A state's shares are as the DFT code divides it among the atoms, and another division would give other shares.", "zero_of_the_shifts": "The blank only adds HfO₂ to HfO₂, which should shift nothing, yet its vacuum step lies 0.41 ± 0.05 V from that of the stack with no layer, for an unknown cause. So the zero of these shifts is unsure by about that much, and those from the blank were mostly more negative than the measured ones.", "threshold_shift_of_all_cells_V": {"mean": -0.853, "standard_error": 0.074, "cells": 128, "mean_from_the_stack_with_no_layer": -0.443}, "r2SCAN": {"vacuum_step_hafnia_less_silica_eV": -1.181, "slab_gap_eV": 3.956, "highest_filled_state_shares": {"O": 0.94, "Si": 0.04, "Hf": 0.0, "Ca": 0.02, "B": 0.0}, "lowest_empty_state_shares": {"O": 0.4, "Si": 0.0, "Hf": 0.59, "Ca": 0.0, "B": 0.0}, "threshold_shift_V": -0.535, "largest_force_left_eV_per_angstrom": 0.112, "dopants": {"B": {"effective_coordination_number": 2.75, "oxygen_bond_angstrom": 1.352, "share_of_its_oxygens_on_Si": 0.25, "share_of_its_oxygens_on_Hf": 0.44}, "Ca": {"effective_coordination_number": 4.99, "oxygen_bond_angstrom": 2.35, "share_of_its_oxygens_on_Si": 0.32, "share_of_its_oxygens_on_Hf": 0.5}}, "Si_O_Si_bridges": 44, "oxygens_on_one_Si": 8, "O_O_bonds": 0}, "structure_from_the_learned_potentials": {"cell_angstrom": [10.5, 10.5, 30.0], "elements": "O O Si O O O O O O Si Si Si Si O O Si O Si O O O Si Si O O Si O O Si O O O O Si O Si Si O O Si O O O O O O O O Si O O O Si O O O O Si Si Si Si O Si Si O O O O O Si O O Hf O O Hf O Hf Hf O O O Hf Hf O O Hf O Hf O Hf O O O Hf O Hf O O O O O Hf O O O O O O O O O O O O O O O O Hf O O Hf Hf O O O Hf O O Hf Hf O O O Hf O O Hf Hf O Hf Hf Hf Ca O O O O B O O B O Ca Ca Ca B O Ca O B B O O O O O Ca O B", "tags": "110010010100100011101110111010101001111001101001011001010110000100111010212121212121211122222212111112212222111211112111111211222211222212212122111111111111111111111111111", "positions_angstrom": [[0.486, 3.687, 12.384], [4.455, 8.57, 10.171], [0.344, 5.976, 6.418], [9.718, 9.804, 5.606], [4.488, 1.47, 9.951], [4.152, 6.838, 8.105], [7.251, 0.693, 5.491], [8.262, 4.222, 11.485], [0.529, 8.757, 7.725], [7.292, 0.002, 11.612], [0.458, 9.596, 9.097], [3.5, 6.407, 6.678], [3.912, 4.679, 11.567], [6.832, 5.11, 6.968], [0.654, 3.058, 8.149], [5.507, 4.121, 6.836], [6.978, 10.242, 10.045], [9.541, 8.444, 11.509], [7.966, 5.66, 9.355], [6.113, 8.684, 8.11], [1.383, 1.895, 10.75], [5.34, 2.764, 9.716], [8.85, 5.54, 10.702], [4.323, 5.068, 6.221], [0.287, 8.472, 12.598], [1.634, 7.628, 13.029], [2.89, 6.572, 16.696], [5.189, 3.599, 8.344], [0.414, 2.059, 9.43], [5.562, 2.706, 5.964], [8.847, 6.958, 11.508], [8.28, 10.356, 7.694], [10.036, 8.747, 15.57], [6.818, 10.139, 8.377], [4.544, 0.043, 5.574], [1.026, 2.152, 12.375], [2.987, 3.286, 14.043], [5.524, 7.989, 12.605], [9.679, 9.029, 10.008], [5.759, 1.071, 6.128], [3.595, 9.379, 7.725], [4.272, 6.214, 11.288], [6.964, 2.58, 9.779], [9.48, 6.137, 7.347], [2.56, 2.086, 12.994], [8.721, 3.647, 7.698], [3.735, 7.748, 5.716], [1.696, 9.293, 10.037], [0.486, 8.895, 6.091], [9.487, 2.327, 10.108], [10.433, 5.26, 10.38], [1.92, 6.02, 6.895], [4.563, 8.34, 8.529], [7.806, 1.519, 11.953], [1.916, 9.595, 5.646], [5.073, 3.806, 10.95], [0.292, 7.362, 5.521], [4.296, 7.756, 11.584], [1.063, 4.905, 11.488], [8.717, 0.44, 6.222], [3.476, 9.358, 6.096], [0.119, 4.393, 5.939], [10.071, 3.192, 6.933], [8.12, 2.714, 10.858], [9.642, 1.796, 6.221], [0.574, 0.648, 8.721], [1.904, 7.405, 14.621], [0.116, 1.104, 13.107], [3.795, 4.404, 13.168], [8.234, 5.179, 7.835], [8.464, 9.486, 12.205], [5.866, 0.78, 7.724], [6.636, 5.985, 22.983], [5.896, 6.348, 15.108], [4.887, 7.098, 22.692], [6.658, 7.1, 18.935], [6.635, 4.612, 24.455], [4.94, 4.402, 20.319], [1.389, 3.321, 24.083], [4.908, 5.718, 18.691], [3.138, 4.612, 24.454], [6.708, 0.474, 20.777], [8.388, 8.571, 24.079], [3.167, 1.847, 18.964], [1.39, 9.826, 22.496], [10.162, 6.601, 16.876], [8.337, 4.367, 20.377], [8.336, 5.717, 18.869], [3.136, 5.985, 22.98], [3.137, 9.862, 24.455], [10.137, 0.738, 22.979], [10.137, 4.614, 24.455], [3.137, 2.171, 24.509], [6.637, 7.421, 24.508], [1.394, 9.608, 20.366], [1.389, 4.576, 22.499], [10.092, 6.985, 19.155], [10.124, 5.754, 20.812], [7.042, 0.807, 17.223], [3.218, 1.137, 16.85], [6.608, 8.472, 20.47], [8.385, 4.576, 22.5], [8.388, 3.321, 24.082], [10.17, 8.441, 20.634], [10.137, 2.173, 24.507], [3.136, 7.421, 24.505], [4.887, 1.85, 22.692], [10.137, 7.424, 24.507], [8.415, 2.852, 18.881], [1.361, 0.526, 18.87], [8.462, 8.199, 18.798], [8.386, 9.826, 22.495], [6.65, 3.235, 20.673], [10.137, 3.239, 20.752], [3.063, 8.433, 20.571], [10.138, 0.481, 20.864], [8.387, 7.1, 22.691], [3.174, 5.774, 20.744], [6.584, 5.774, 20.767], [6.628, 1.745, 19.18], [1.329, 8.29, 18.666], [5.059, 2.923, 18.823], [10.155, 1.834, 19.329], [6.637, 0.735, 22.982], [3.132, 3.258, 20.443], [3.117, 0.505, 20.787], [10.136, 9.864, 24.448], [1.388, 8.571, 24.079], [4.887, 9.823, 22.498], [1.389, 1.853, 22.692], [8.409, 9.513, 20.388], [1.388, 4.363, 20.385], [4.888, 4.574, 22.497], [6.638, 2.171, 24.508], [6.638, 9.862, 24.454], [4.888, 8.569, 24.081], [1.358, 5.73, 18.885], [8.387, 1.852, 22.691], [3.137, 0.735, 22.983], [3.095, 7.028, 19.031], [1.387, 7.101, 22.69], [4.804, 9.581, 20.378], [10.136, 5.986, 22.983], [4.888, 3.32, 24.081], [4.687, 5.065, 16.406], [6.186, 10.221, 12.812], [4.75, 8.27, 18.753], [4.84, 0.448, 18.892], [6.243, 8.781, 14.759], [8.381, 0.579, 17.405], [6.503, 7.792, 16.914], [4.075, 2.676, 15.149], [10.057, 7.646, 16.17], [1.381, 6.171, 12.419], [1.285, 4.671, 16.809], [5.078, 9.807, 16.854], [3.083, 0.178, 10.88], [2.675, 7.625, 15.804], [8.667, 0.331, 18.805], [1.295, 10.084, 16.828], [3.219, 3.424, 17.241], [5.982, 8.971, 13.417], [6.233, 7.516, 15.587], [2.469, 4.455, 10.829], [1.788, 3.875, 14.875], [3.076, 8.878, 16.09], [2.967, 8.334, 12.362], [9.45, 0.712, 16.602], [9.19, 0.087, 14.304], [1.175, 3.036, 18.735], [3.469, 2.4, 16.382]]}, "structure_after_r2SCAN": {"cell_angstrom": [10.5, 10.5, 30.0], "elements": "O O Si O O O O O O Si Si Si Si O O Si O Si O O O Si Si O O Si O O Si O O O O Si O Si Si O O Si O O O O O O O O Si O O O Si O O O O Si Si Si Si O Si Si O O O O O Si O O Hf O O Hf O Hf Hf O O O Hf Hf O O Hf O Hf O Hf O O O Hf O Hf O O O O O Hf O O O O O O O O O O O O O O O O Hf O O Hf Hf O O O Hf O O Hf Hf O O O Hf O O Hf Hf O Hf Hf Hf Ca O O O O B O O B O Ca Ca Ca B O Ca O B B O O O O O Ca O B", "tags": "110010010100100011101110111010101001111001101001011001010110000100111010212121212121211122222212111112212222111211112111111211222211222212212122111111111111111111111111111", "positions_angstrom": [[0.533, 3.858, 12.199], [4.456, 8.732, 10.12], [0.344, 5.976, 6.418], [9.718, 9.804, 5.606], [4.604, 1.5, 10.019], [4.152, 6.838, 8.105], [7.251, 0.693, 5.491], [8.327, 4.322, 11.484], [0.529, 8.757, 7.725], [7.244, 0.147, 11.535], [0.458, 9.596, 9.097], [3.5, 6.407, 6.678], [3.904, 4.893, 11.367], [6.832, 5.11, 6.968], [0.654, 3.058, 8.149], [5.507, 4.121, 6.836], [7.005, 10.334, 9.992], [9.443, 8.563, 11.477], [7.92, 5.698, 9.334], [6.113, 8.684, 8.11], [1.482, 1.987, 10.681], [5.38, 2.825, 9.737], [8.823, 5.663, 10.673], [4.323, 5.068, 6.221], [0.228, 8.614, 12.486], [1.589, 7.815, 12.89], [2.944, 7.155, 16.522], [5.189, 3.599, 8.344], [0.439, 2.067, 9.42], [5.562, 2.706, 5.964], [8.754, 7.073, 11.484], [8.28, 10.356, 7.694], [10.04, 9.404, 15.268], [6.818, 10.139, 8.377], [4.544, 0.043, 5.574], [1.138, 2.353, 12.283], [2.997, 3.691, 13.876], [5.523, 8.14, 12.528], [9.63, 9.117, 9.975], [5.759, 1.071, 6.128], [3.595, 9.379, 7.725], [4.353, 6.392, 11.044], [7.01, 2.699, 9.798], [9.48, 6.137, 7.347], [2.66, 2.403, 12.904], [8.721, 3.647, 7.698], [3.735, 7.748, 5.716], [1.684, 9.272, 10.034], [0.486, 8.895, 6.091], [9.534, 2.362, 10.134], [10.398, 5.469, 10.275], [1.92, 6.02, 6.895], [4.563, 8.34, 8.529], [7.838, 1.628, 11.962], [1.916, 9.595, 5.646], [5.046, 3.91, 10.91], [0.292, 7.362, 5.521], [4.307, 7.889, 11.507], [1.072, 5.107, 11.329], [8.717, 0.44, 6.222], [3.476, 9.358, 6.096], [0.119, 4.393, 5.939], [10.071, 3.192, 6.933], [8.178, 2.821, 10.858], [9.642, 1.796, 6.221], [0.574, 0.648, 8.721], [1.824, 7.705, 14.497], [0.249, 1.309, 13.042], [3.721, 4.819, 12.971], [8.234, 5.179, 7.835], [8.368, 9.613, 12.176], [5.866, 0.78, 7.724], [6.566, 6.777, 22.64], [5.928, 6.786, 15.024], [4.817, 7.891, 22.349], [6.614, 7.83, 18.694], [6.564, 5.404, 24.112], [4.873, 5.137, 20.009], [1.318, 4.114, 23.74], [4.863, 6.464, 18.439], [3.068, 5.405, 24.111], [6.651, 1.252, 20.443], [8.317, 9.364, 23.736], [3.074, 2.554, 18.663], [1.319, 10.619, 22.153], [10.097, 7.261, 16.579], [8.272, 5.111, 20.05], [8.277, 6.465, 18.559], [3.065, 6.777, 22.638], [3.066, 10.654, 24.112], [10.067, 1.531, 22.636], [10.066, 5.407, 24.113], [3.067, 2.964, 24.167], [6.567, 8.214, 24.165], [1.318, 10.36, 20.024], [1.318, 5.368, 22.156], [10.038, 7.74, 18.832], [10.06, 6.512, 20.478], [6.951, 1.526, 16.863], [3.152, 1.712, 16.568], [6.539, 9.25, 20.175], [8.315, 5.369, 22.157], [8.317, 4.113, 23.74], [10.117, 9.202, 20.306], [10.067, 2.966, 24.164], [3.066, 8.213, 24.163], [4.817, 2.642, 22.35], [10.067, 8.216, 24.164], [8.334, 3.614, 18.536], [1.275, 1.271, 18.521], [8.402, 8.954, 18.507], [8.315, 10.618, 22.152], [6.579, 3.979, 20.343], [10.051, 3.988, 20.426], [2.988, 9.204, 20.241], [10.058, 1.248, 20.52], [8.316, 7.893, 22.348], [3.097, 6.529, 20.422], [6.533, 6.526, 20.461], [6.551, 2.501, 18.836], [1.266, 9.032, 18.317], [5.03, 3.722, 18.434], [10.068, 2.593, 18.99], [6.566, 1.528, 22.64], [3.072, 4.013, 20.083], [3.034, 1.276, 20.451], [10.066, 10.657, 24.106], [1.318, 9.364, 23.736], [4.816, 10.615, 22.155], [1.318, 2.645, 22.349], [8.346, 10.285, 20.063], [1.307, 5.115, 20.053], [4.818, 5.366, 22.154], [6.567, 2.964, 24.166], [6.567, 10.655, 24.111], [4.817, 9.361, 23.738], [1.29, 6.465, 18.561], [8.316, 2.644, 22.348], [3.066, 1.528, 22.64], [3.041, 7.76, 18.716], [1.316, 7.894, 22.348], [4.738, 10.336, 20.052], [10.066, 6.779, 22.64], [4.818, 4.113, 23.738], [4.782, 5.497, 16.339], [5.993, 10.437, 12.561], [4.683, 9.028, 18.438], [4.786, 1.214, 18.579], [6.14, 9.208, 14.579], [8.284, 1.292, 17.063], [6.482, 8.398, 16.712], [4.151, 3.241, 14.978], [10.03, 8.304, 15.866], [1.366, 6.34, 12.312], [1.264, 5.36, 16.463], [4.996, 10.442, 16.548], [3.101, 0.22, 10.776], [2.648, 8.134, 15.585], [8.568, 1.093, 18.465], [1.249, 10.78, 16.446], [3.106, 4.005, 16.968], [5.879, 9.227, 13.245], [6.199, 7.996, 15.438], [2.465, 4.692, 10.616], [1.734, 4.183, 14.679], [2.983, 9.423, 15.744], [2.976, 8.454, 12.274], [9.347, 1.372, 16.249], [9.027, 0.652, 14.084], [1.078, 3.793, 18.422], [3.416, 2.976, 16.136]]}, "run_times": ["melt and quench of 2 cells with the learned potential PET-MAD, 64 runs (171 atoms): 2,069 to 6,524 s each on 4 vCPUs (AMD EPYC, Intel Xeon).", "r²SCAN relaxation, 128 runs (171 atoms): 123 to 849 s each on 16 vCPUs (AMD EPYC, Intel Xeon).", "HSE06 single point, 4 runs (171 atoms): 473 to 707 s each on 16 vCPUs (AMD EPYC)."]}